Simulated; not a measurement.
{"formula": "C16H14O4", "space_group": "Cc", "property": "electric field gradients and quadrupole couplings", "method": {"name": "r²SCAN+rVV10", "program": "dft", "known_error": "In our tests on 74 crystals, 83 quadrupole couplings of various elements lay typically 10% from the measured ones, and within 25% four times in five, though small ones can be far off."}, "notes": ["The gradients are for atoms at rest. Vzz is the tensor's principal value of largest size. A coupling is the size of eQVzz/h, for the isotope's tabulated quadrupole moment Q (Stone, IAEA, INDC(NDS)-0833, 2021). A site's number counts its element's sites in the structure's order.", "Our tests had no ²H. Where water or a CH₃, NH₃ or NH₄ group turns, a measured coupling is an average, and can be far smaller.", "The remaining notes are on the crystal's structure and ground state.", "In a crystal of molecules, the gap in r²SCAN+rVV10 was typically 35 to 45% narrower than by G₀W₀ in our tests."], "values": {"sites": {"C1": {"Vzz_1e21_V_per_m2": 4.34, "asymmetry": 0.2}, "C2": {"Vzz_1e21_V_per_m2": 5.18, "asymmetry": 0.2}, "C3": {"Vzz_1e21_V_per_m2": 2.01, "asymmetry": 0.28}, "C4": {"Vzz_1e21_V_per_m2": 3.81, "asymmetry": 0.07}, "C5": {"Vzz_1e21_V_per_m2": -3.78, "asymmetry": 0.08}, "C6": {"Vzz_1e21_V_per_m2": 2.49, "asymmetry": 0.34}, "C7": {"Vzz_1e21_V_per_m2": 3.44, "asymmetry": 0.04}, "C8": {"Vzz_1e21_V_per_m2": 2.09, "asymmetry": 0.34}, "C9": {"Vzz_1e21_V_per_m2": 1.92, "asymmetry": 0.34}, "C10": {"Vzz_1e21_V_per_m2": 3.36, "asymmetry": 0.15}, "C11": {"Vzz_1e21_V_per_m2": 2.31, "asymmetry": 0.36}, "C12": {"Vzz_1e21_V_per_m2": 3.42, "asymmetry": 0.02}, "C13": {"Vzz_1e21_V_per_m2": -3.81, "asymmetry": 0.06}, "C14": {"Vzz_1e21_V_per_m2": 2.08, "asymmetry": 0.2}, "C15": {"Vzz_1e21_V_per_m2": 4.14, "asymmetry": 0.09}, "C16": {"Vzz_1e21_V_per_m2": 4.98, "asymmetry": 0.18}, "H1": {"Vzz_1e21_V_per_m2": 2.54, "asymmetry": 0.07, "isotope": "2H", "quadrupole_coupling_size_MHz": 0.175, "highest_NQR_line_MHz": 0.135}, "H2": {"Vzz_1e21_V_per_m2": 2.67, "asymmetry": 0.07, "isotope": "2H", "quadrupole_coupling_size_MHz": 0.185, "highest_NQR_line_MHz": 0.142}, "H3": {"Vzz_1e21_V_per_m2": 2.83, "asymmetry": 0.07, "isotope": "2H", "quadrupole_coupling_size_MHz": 0.196, "highest_NQR_line_MHz": 0.15}, "H4": {"Vzz_1e21_V_per_m2": 2.76, "asymmetry": 0.08, "isotope": "2H", "quadrupole_coupling_size_MHz": 0.191, "highest_NQR_line_MHz": 0.147}, "H5": {"Vzz_1e21_V_per_m2": 2.9, "asymmetry": 0.04, "isotope": "2H", "quadrupole_coupling_size_MHz": 0.2, "highest_NQR_line_MHz": 0.152}, "H6": {"Vzz_1e21_V_per_m2": 2.88, "asymmetry": 0.08, "isotope": "2H", "quadrupole_coupling_size_MHz": 0.199, "highest_NQR_line_MHz": 0.153}, "H7": {"Vzz_1e21_V_per_m2": 2.88, "asymmetry": 0.08, "isotope": "2H", "quadrupole_coupling_size_MHz": 0.199, "highest_NQR_line_MHz": 0.153}, "H8": {"Vzz_1e21_V_per_m2": 2.86, "asymmetry": 0.06, "isotope": "2H", "quadrupole_coupling_size_MHz": 0.198, "highest_NQR_line_MHz": 0.151}, "H9": {"Vzz_1e21_V_per_m2": 2.81, "asymmetry": 0.07, "isotope": "2H", "quadrupole_coupling_size_MHz": 0.194, "highest_NQR_line_MHz": 0.149}, "H10": {"Vzz_1e21_V_per_m2": 2.84, "asymmetry": 0.04, "isotope": "2H", "quadrupole_coupling_size_MHz": 0.196, "highest_NQR_line_MHz": 0.149}, "H11": {"Vzz_1e21_V_per_m2": 2.68, "asymmetry": 0.06, "isotope": "2H", "quadrupole_coupling_size_MHz": 0.185, "highest_NQR_line_MHz": 0.142}, "H12": {"Vzz_1e21_V_per_m2": 2.64, "asymmetry": 0.07, "isotope": "2H", "quadrupole_coupling_size_MHz": 0.183, "highest_NQR_line_MHz": 0.14}, "H13": {"Vzz_1e21_V_per_m2": 2.47, "asymmetry": 0.06, "isotope": "2H", "quadrupole_coupling_size_MHz": 0.17, "highest_NQR_line_MHz": 0.13}, "H14": {"Vzz_1e21_V_per_m2": 2.49, "asymmetry": 0.06, "isotope": "2H", "quadrupole_coupling_size_MHz": 0.172, "highest_NQR_line_MHz": 0.131}, "O1": {"Vzz_1e21_V_per_m2": 16.8, "asymmetry": 0.64, "Vzz_axis": "at 31° to its shortest bond (to C)", "isotope": "17O", "quadrupole_coupling_size_MHz": 10.4, "highest_NQR_line_MHz": 2.93}, "O2": {"Vzz_1e21_V_per_m2": 17.0, "asymmetry": 0.63, "Vzz_axis": "at 31° to its shortest bond (to C)", "isotope": "17O", "quadrupole_coupling_size_MHz": 10.5, "highest_NQR_line_MHz": 2.96}, "O3": {"Vzz_1e21_V_per_m2": -17.3, "asymmetry": 0.31, "Vzz_axis": "at 90° to its shortest bond (to C)", "isotope": "17O", "quadrupole_coupling_size_MHz": 10.7, "highest_NQR_line_MHz": 3.16}, "O4": {"Vzz_1e21_V_per_m2": -17.2, "asymmetry": 0.25, "Vzz_axis": "at 90° to its shortest bond (to C)", "isotope": "17O", "quadrupole_coupling_size_MHz": 10.7, "highest_NQR_line_MHz": 3.16}}}, "structure": {"cell": {"a": 15.691, "b": 11.028, "c": 7.695, "beta": 113.85}, "sites": [["C", "4a", 0, 0.0185, 0], ["C", "4a", 0.0008, 0.3318, 0.7385], ["C", "4a", 0.0961, 0.346, 0.8802], ["C", "4a", 0.1173, 0.4349, 0.0205], ["C", "4a", 0.1205, 0.1263, 0.2452], ["C", "4a", 0.1446, 0.2215, 0.3767], ["C", "4a", 0.1674, 0.2708, 0.8766], ["C", "4a", 0.1885, 0.0449, 0.2409], ["C", "4a", 0.208, 0.4504, 0.1539], ["C", "4a", 0.2362, 0.2333, 0.5041], ["C", "4a", 0.2576, 0.2839, 0.009], ["C", "4a", 0.2795, 0.0572, 0.3723], ["C", "4a", 0.2782, 0.3746, 0.148], ["C", "4a", 0.3045, 0.1511, 0.5058], ["C", "4a", 0.3957, 0.4793, 0.4036], ["C", "4a", 0.3997, 0.1653, 0.6472], ["H", "4a", 0.0215, 0.0676, 0.576], ["H", "4a", 0.0304, 0.0262, 0.8951], ["H", "4a", 0.0621, 0.4922, 0.0248], ["H", "4a", 0.0911, 0.2849, 0.373], ["H", "4a", 0.1503, 0.2021, 0.7671], ["H", "4a", 0.1709, 0.026, 0.635], ["H", "4a", 0.2226, 0.4815, 0.7635], ["H", "4a", 0.2555, 0.3071, 0.6061], ["H", "4a", 0.3142, 0.2275, 0.0086], ["H", "4a", 0.3329, -0.0055, 0.3726], ["H", "4a", 0.365, 0.4667, 0.5073], ["H", "4a", 0.3717, 0.4335, 0.8322], ["H", "4a", 0.4116, 0.2457, 0.7405], ["H", "4a", 0.4472, 0.1182, 0.2687], ["O", "4a", 0.0292, 0.1187, 0.1286], ["O", "4a", 0.3689, 0.3825, 0.2695], ["O", "4a", 0.4635, 0.0956, 0.6691], ["O", "4a", 0.4792, 0.2301, 0.0951]], "relaxed_in": "r²SCAN+rVV10", "starting_structure": "a measured one from the Crystallography Open Database"}, "ground_state": {"method": "r²SCAN+rVV10", "program": "dft", "energy_above_hull_meV_per_atom": 235, "magnetic_order": "none"}, "notes_on_the_results": {"notes": ["By Löwdin's projections, O2's p orbital along the axis of Vzz holds 1.25 electrons, and the two across it 1.72 each on average; O3's p orbital along the axis of Vzz holds 1.84 electrons, and the two across it 1.44 each on average; O4's p orbital along the axis of Vzz holds 1.85 electrons, and the two across it 1.45 each on average. These counts move charge from anions to cations, so they compare only between sites with like neighbours, and to about 0.03 electron. In our tests such counts followed large changes of a gradient, but not always those of about 10%.", "The remaining notes are on the crystal's structure and ground state.", "Its volume ends 5% smaller than in the measured structure from which it began. The calculation leaves out thermal and zero-point expansion."]}, "run_times": {"this_property": ["r²SCAN+rVV10 single point with electric field gradients (68 atoms, 75 k-points): 22 s on 16 vCPUs (AMD EPYC).", "r²SCAN+rVV10 single point (68 atoms, 75 k-points): 86 s on 16 vCPUs (Intel Xeon).", "Together these used 29 vCPU-minutes."]}}